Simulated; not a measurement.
{"formula": "LaY2In6", "space_group": "P6/mmm", "property": "plasma frequency and Fermi velocity", "method": {"name": "r²SCAN", "program": "The DFT code and BoltzTraP2 26.3.1", "known_error": "In our tests on 28 metals, its plasma frequencies missed the measured ones by 13% in the median and were mostly too high, most of all in the magnets Fe and FeSn, at 1.7 and 2.6 times the measured."}, "notes": ["BoltzTraP2 interpolated the bands from 8450 irreducible k-points. The sums over the Fermi surface are at 300 K, without spin–orbit coupling. The plasma frequency is Drude's, unscreened. All electrons are taken to have one mean free path λ, which isn't calculated. Correlations that make electrons heavier are left out."], "structure": {"cell": {"a": 8.622, "c": 3.66}, "sites": [["La", "1a", 0, 0, 0], ["Y", "2c", "1/3", "2/3", 0], ["In", "6k", 0.3363, 0, 0.5]], "relaxed_in": "r²SCAN", "starting_structure": "a calculated one from the Alexandria database"}, "values": {"plasma_frequency_eV": 3.95, "rms_fermi_velocity_1e5_m_per_s": 5.29, "resistivity_times_mean_free_path_1e-16_ohm_m2": 19.3, "lowest_plasma_frequency_eV": 3.42, "highest_plasma_frequency_eV": 4.85, "resistivity_times_mean_free_path_along_best_axis_1e-16_ohm_m2": 13.4, "resistivity_times_mean_free_path_along_worst_axis_1e-16_ohm_m2": 24.7}, "ground_state": {"method": "r²SCAN", "program": "dft", "energy_above_hull_meV_per_atom": 50, "magnetic_order": "none"}, "notes_on_the_results": {"notes": ["The plasma frequency is 3.42 eV in the ab plane and 4.85 along c, with a root mean square of 3.95. On their own k-mesh, these sums have 0.56 states per eV and atom at the Fermi level.", "The resistivity times λ is 24.7 × 10⁻¹⁶ Ω m² in the ab plane and 13.4 along c, with a harmonic mean of 19.3."]}, "run_times": {"this_property": ["r²SCAN single point with band energies (9 atoms, 275 k-points, bands at 49 k-points): 16 s on 4 vCPUs (AMD EPYC).", "r²SCAN single point with band energies, 16 runs (9 atoms, 275 k-points): from 8 s (bands at 208 k-points) to 67 s (bands at 2,112 k-points) on 16 vCPUs, summing to 7.8 min.", "BoltzTraP2, band interpolation and Boltzmann transport, 5 runs (9 atoms, 8 bands): from 5 s (49 irreducible k-points) to 20 s (1,248 irreducible k-points) on 4 vCPUs (AMD EPYC), summing to 51 s.", "BoltzTraP2, band interpolation and Boltzmann transport, 2 runs (9 atoms, 8 bands): 68 s (3,276 irreducible k-points) and 8.9 min (8,450 irreducible k-points) on 32 vCPUs (AMD EPYC).", "Together these used 7.5 vCPU-hours."]}}